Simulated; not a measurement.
{"formula": "MgAuSb", "space_group": "F-43m", "property": "plasma frequency and Fermi velocity", "method": {"name": "r²SCAN", "program": "The DFT code and BoltzTraP2 26.3.1", "known_error": "In our tests on 28 metals, its plasma frequencies missed the measured ones by 13% in the median and were mostly too high, most of all in the magnets Fe and FeSn, at 1.7 and 2.6 times the measured."}, "notes": ["BoltzTraP2 interpolated the bands from 256 irreducible k-points. The sums over the Fermi surface are at 300 K, without spin–orbit coupling. The plasma frequency is Drude's, unscreened. All electrons are taken to have one mean free path λ, which isn't calculated. Correlations that make electrons heavier are left out."], "structure": {"cell": {"a": 6.478}, "sites": [["Mg", "4a", 0, 0, 0], ["Au", "4c", 0.25, 0.25, 0.25], ["Sb", "4b", 0.5, 0.5, 0.5]], "relaxed_in": "r²SCAN", "starting_structure": "a calculated one, made by putting other elements into a structure from the Materials Project or the Crystallography Open Database and relaxing it with the learned potential PET-OMat"}, "values": {"plasma_frequency_eV": 2.59, "rms_fermi_velocity_1e5_m_per_s": 6.43, "resistivity_times_mean_free_path_1e-16_ohm_m2": 51.6}, "ground_state": {"method": "r²SCAN", "program": "dft", "energy_above_hull_meV_per_atom": 0, "magnetic_order": "none"}, "notes_on_the_results": {"notes": ["On their own k-mesh, these sums have 0.14 states per eV and atom at the Fermi level."]}, "run_times": {"this_property": ["r²SCAN single point with band energies, 5 runs (3 atoms, 9×9×9 k-mesh): from 6 s (bands at 47 k-points) to 15 s (bands at 320 k-points) on 4 vCPUs (AMD EPYC), summing to 49 s.", "BoltzTraP2, band interpolation and Boltzmann transport, 3 runs (3 atoms, 3 bands): from 6 s (47 irreducible k-points) to 7 s (256 irreducible k-points) on 4 vCPUs (AMD EPYC), summing to 19 s.", "Together these used 4.5 vCPU-minutes."]}}